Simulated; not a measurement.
{"series": "Responses to fields and strains: Al0.67Sc0.33N with 2 Mg on cation sites and 2 X on cation sites, in a cell of 48 formula units, stress-free", "what_changes": "the element X", "about": "These values are gathered from the members' own records, and the series may have further members that aren't given here. A pair of members is compared in the methods that have both. The methods disagree on it if two put it in opposite orders, each by more than any stated margin, and it's otherwise too close to tell if one is within that margin. Signs are counted likewise. A percentage is null where the mean size is within the margin. Agreement between methods doesn't show that they're right.", "quantities": [{"quantity": "the wurtzite phase's static permittivity along c", "methods_and_checks": ["DFT, for one domain at 0 K, from structures that the learned potential PET-MAD proposed. Each functional has its own relaxations. Against measurements, the static permittivity of stress-free cells in r²SCAN+rVV10 had errors of −35 to +15% (9 values) in AlN and its alloys."], "members": [{"member": "Ti", "r²SCAN+rVV10": 13.83, "r²SCAN": 13.73, "PBEsol": 15.02, "LDA": 15.0, "HSE06": 13.61}, {"member": "Hf", "r²SCAN+rVV10": 13.61, "r²SCAN": 13.52, "PBEsol": 14.81, "LDA": 14.81, "HSE06": 13.44}, {"member": "Si", "r²SCAN+rVV10": 12.87, "r²SCAN": 12.83, "PBEsol": 13.84, "LDA": 13.71, "HSE06": 12.69}], "agreement": {"margin": 0.05, "all methods": {"on_each_member's_sign": {"agree": 3, "disagree": 0}, "on_each_pair's_order": {"agree": 3, "disagree": 0}}, "r²SCAN against r²SCAN+rVV10": {"on_each_member's_sign": {"agree": 3, "disagree": 0}, "on_each_pair's_order": {"agree": 3, "disagree": 0}, "mean_difference": -0.0767, "mean_absolute_difference_as_percent_of_the_mean_size": 0.6, "mean_absolute_difference_in_changes_between_members_as_percent_of_their_mean_size": 6.3}, "PBEsol against r²SCAN+rVV10": {"on_each_member's_sign": {"agree": 3, "disagree": 0}, "on_each_pair's_order": {"agree": 3, "disagree": 0}, "mean_difference": 1.12, "mean_absolute_difference_as_percent_of_the_mean_size": 8.3, "mean_absolute_difference_in_changes_between_members_as_percent_of_their_mean_size": 24.0}, "LDA against r²SCAN+rVV10": {"on_each_member's_sign": {"agree": 3, "disagree": 0}, "on_each_pair's_order": {"agree": 3, "disagree": 0}, "mean_difference": 1.07, "mean_absolute_difference_as_percent_of_the_mean_size": 8.0, "mean_absolute_difference_in_changes_between_members_as_percent_of_their_mean_size": 37.5}, "HSE06 against r²SCAN+rVV10": {"on_each_member's_sign": {"agree": 3, "disagree": 0}, "on_each_pair's_order": {"agree": 3, "disagree": 0}, "mean_difference": -0.19, "mean_absolute_difference_as_percent_of_the_mean_size": 1.4, "mean_absolute_difference_in_changes_between_members_as_percent_of_their_mean_size": 5.2}}}, {"quantity": "the wurtzite phase's e33, in C/m²", "methods_and_checks": ["DFT, for one domain at 0 K, from structures that the learned potential PET-MAD proposed. Each functional has its own relaxations. Against measurements, the constants e of stress-free cells in r²SCAN+rVV10 had errors of −13 to +24% (14 values) in AlN and its alloys."], "members": [{"member": "Ti", "r²SCAN+rVV10": 2.72, "r²SCAN": 2.58, "PBEsol": 2.94, "LDA": 3.17, "HSE06": 2.7}, {"member": "Hf", "r²SCAN+rVV10": 2.72, "r²SCAN": 2.58, "PBEsol": 2.96, "LDA": 3.2, "HSE06": 2.72}, {"member": "Si", "r²SCAN+rVV10": 2.47, "r²SCAN": 2.36, "PBEsol": 2.62, "LDA": 2.81, "HSE06": 2.46}], "agreement": {"margin": 0.015, "all methods": {"on_each_member's_sign": {"agree": 3, "disagree": 0}, "on_each_pair's_order": {"agree": 2, "disagree": 0, "too_close_to_tell": 1}}, "r²SCAN against r²SCAN+rVV10": {"on_each_member's_sign": {"agree": 3, "disagree": 0}, "on_each_pair's_order": {"agree": 2, "disagree": 0, "too_close_to_tell": 1}, "mean_difference": -0.13, "mean_absolute_difference_as_percent_of_the_mean_size": 4.9, "mean_absolute_difference_in_changes_between_members_as_percent_of_their_mean_size": 12.0}, "PBEsol against r²SCAN+rVV10": {"on_each_member's_sign": {"agree": 3, "disagree": 0}, "on_each_pair's_order": {"agree": 2, "disagree": 0, "too_close_to_tell": 1}, "mean_difference": 0.203, "mean_absolute_difference_as_percent_of_the_mean_size": 7.7, "mean_absolute_difference_in_changes_between_members_as_percent_of_their_mean_size": 36.0}, "LDA against r²SCAN+rVV10": {"on_each_member's_sign": {"agree": 3, "disagree": 0}, "on_each_pair's_order": {"agree": 2, "disagree": 0, "too_close_to_tell": 1}, "mean_difference": 0.423, "mean_absolute_difference_as_percent_of_the_mean_size": 16.1, "mean_absolute_difference_in_changes_between_members_as_percent_of_their_mean_size": 56.0}, "HSE06 against r²SCAN+rVV10": {"on_each_member's_sign": {"agree": 3, "disagree": 0}, "on_each_pair's_order": {"agree": 2, "disagree": 0, "too_close_to_tell": 1}, "mean_difference": -0.01, "mean_absolute_difference_as_percent_of_the_mean_size": 0.4, "mean_absolute_difference_in_changes_between_members_as_percent_of_their_mean_size": 8.0}}}, {"quantity": "the wurtzite phase's d33 with its plane clamped, in pm/V", "methods_and_checks": ["DFT, for one domain at 0 K, from structures that the learned potential PET-MAD proposed. Each functional has its own relaxations. Against measurements, the constants d of stress-free cells in r²SCAN+rVV10 had errors of −22 to +28% (9 values) in AlN and its alloys."], "members": [{"member": "Ti", "r²SCAN+rVV10": 14.5, "r²SCAN": 13.39, "PBEsol": 18.27, "LDA": 19.87, "HSE06": 14.38}, {"member": "Hf", "r²SCAN+rVV10": 14.58, "r²SCAN": 13.45, "PBEsol": 18.54, "LDA": 20.4, "HSE06": 14.62}, {"member": "Si", "r²SCAN+rVV10": 12.09, "r²SCAN": 11.28, "PBEsol": 14.46, "LDA": 15.43, "HSE06": 12.02}], "agreement": {"margin": 0.05, "all methods": {"on_each_member's_sign": {"agree": 3, "disagree": 0}, "on_each_pair's_order": {"agree": 3, "disagree": 0}}, "r²SCAN against r²SCAN+rVV10": {"on_each_member's_sign": {"agree": 3, "disagree": 0}, "on_each_pair's_order": {"agree": 3, "disagree": 0}, "mean_difference": -1.02, "mean_absolute_difference_as_percent_of_the_mean_size": 7.4, "mean_absolute_difference_in_changes_between_members_as_percent_of_their_mean_size": 12.9}, "PBEsol against r²SCAN+rVV10": {"on_each_member's_sign": {"agree": 3, "disagree": 0}, "on_each_pair's_order": {"agree": 3, "disagree": 0}, "mean_difference": 3.37, "mean_absolute_difference_as_percent_of_the_mean_size": 24.5, "mean_absolute_difference_in_changes_between_members_as_percent_of_their_mean_size": 63.9}, "LDA against r²SCAN+rVV10": {"on_each_member's_sign": {"agree": 3, "disagree": 0}, "on_each_pair's_order": {"agree": 3, "disagree": 0}, "mean_difference": 4.84, "mean_absolute_difference_as_percent_of_the_mean_size": 35.3, "mean_absolute_difference_in_changes_between_members_as_percent_of_their_mean_size": 99.6}, "HSE06 against r²SCAN+rVV10": {"on_each_member's_sign": {"agree": 3, "disagree": 0}, "on_each_pair's_order": {"agree": 3, "disagree": 0}, "mean_difference": -0.05, "mean_absolute_difference_as_percent_of_the_mean_size": 0.6, "mean_absolute_difference_in_changes_between_members_as_percent_of_their_mean_size": 6.4}}}, {"quantity": "the wurtzite phase's thickness coupling kt², in %", "methods_and_checks": ["DFT, for one domain at 0 K, from structures that the learned potential PET-MAD proposed. Each functional has its own relaxations. Against measurements, the coupling of stress-free cells in r²SCAN+rVV10 had errors of −4 to +94% (7 values) in AlN and its alloys."], "members": [{"member": "Ti", "r²SCAN+rVV10": 24.3, "r²SCAN": 22.1, "PBEsol": 28.8, "LDA": 32.2, "HSE06": 24.4}, {"member": "Hf", "r²SCAN+rVV10": 24.7, "r²SCAN": 22.5, "PBEsol": 29.5, "LDA": 33.2, "HSE06": 25.0}, {"member": "Si", "r²SCAN+rVV10": 20.8, "r²SCAN": 19.0, "PBEsol": 23.6, "LDA": 26.3, "HSE06": 20.8}], "agreement": {"margin": 0.15, "all methods": {"on_each_member's_sign": {"agree": 3, "disagree": 0}, "on_each_pair's_order": {"agree": 3, "disagree": 0}}, "r²SCAN against r²SCAN+rVV10": {"on_each_member's_sign": {"agree": 3, "disagree": 0}, "on_each_pair's_order": {"agree": 3, "disagree": 0}, "mean_difference": -2.07, "mean_absolute_difference_as_percent_of_the_mean_size": 8.9, "mean_absolute_difference_in_changes_between_members_as_percent_of_their_mean_size": 10.3}, "PBEsol against r²SCAN+rVV10": {"on_each_member's_sign": {"agree": 3, "disagree": 0}, "on_each_pair's_order": {"agree": 3, "disagree": 0}, "mean_difference": 4.03, "mean_absolute_difference_as_percent_of_the_mean_size": 17.3, "mean_absolute_difference_in_changes_between_members_as_percent_of_their_mean_size": 51.3}, "LDA against r²SCAN+rVV10": {"on_each_member's_sign": {"agree": 3, "disagree": 0}, "on_each_pair's_order": {"agree": 3, "disagree": 0}, "mean_difference": 7.3, "mean_absolute_difference_as_percent_of_the_mean_size": 31.4, "mean_absolute_difference_in_changes_between_members_as_percent_of_their_mean_size": 76.9}, "HSE06 against r²SCAN+rVV10": {"on_each_member's_sign": {"agree": 3, "disagree": 0}, "on_each_pair's_order": {"agree": 3, "disagree": 0}, "mean_difference": 0.133, "mean_absolute_difference_as_percent_of_the_mean_size": 0.6, "mean_absolute_difference_in_changes_between_members_as_percent_of_their_mean_size": 7.7}}}, {"quantity": "the wurtzite phase's C33, in GPa", "methods_and_checks": ["DFT, for one domain at 0 K, from structures that the learned potential PET-MAD proposed. Each functional has its own relaxations. Against measurements, the stiffness of stress-free cells in r²SCAN+rVV10 had errors of −16 to +14% (19 values) in AlN and its alloys."], "members": [{"member": "Ti", "r²SCAN+rVV10": 187.0, "r²SCAN": 193.0, "PBEsol": 161.0, "LDA": 160.0, "HSE06": 188.0}, {"member": "Hf", "r²SCAN+rVV10": 186.0, "r²SCAN": 192.0, "PBEsol": 160.0, "LDA": 157.0, "HSE06": 186.0}, {"member": "Si", "r²SCAN+rVV10": 204.0, "r²SCAN": 209.0, "PBEsol": 181.0, "LDA": 182.0, "HSE06": 205.0}], "agreement": {"margin": 1.5, "all methods": {"on_each_member's_sign": {"agree": 3, "disagree": 0}, "on_each_pair's_order": {"agree": 2, "disagree": 0, "too_close_to_tell": 1}}, "r²SCAN against r²SCAN+rVV10": {"on_each_member's_sign": {"agree": 3, "disagree": 0}, "on_each_pair's_order": {"agree": 2, "disagree": 0, "too_close_to_tell": 1}, "mean_difference": 5.67, "mean_absolute_difference_as_percent_of_the_mean_size": 2.9, "mean_absolute_difference_in_changes_between_members_as_percent_of_their_mean_size": 5.6}, "PBEsol against r²SCAN+rVV10": {"on_each_member's_sign": {"agree": 3, "disagree": 0}, "on_each_pair's_order": {"agree": 2, "disagree": 0, "too_close_to_tell": 1}, "mean_difference": -25.0, "mean_absolute_difference_as_percent_of_the_mean_size": 13.0, "mean_absolute_difference_in_changes_between_members_as_percent_of_their_mean_size": 16.7}, "LDA against r²SCAN+rVV10": {"on_each_member's_sign": {"agree": 3, "disagree": 0}, "on_each_pair's_order": {"agree": 2, "disagree": 0, "too_close_to_tell": 1}, "mean_difference": -26.0, "mean_absolute_difference_as_percent_of_the_mean_size": 13.5, "mean_absolute_difference_in_changes_between_members_as_percent_of_their_mean_size": 38.9}, "HSE06 against r²SCAN+rVV10": {"on_each_member's_sign": {"agree": 3, "disagree": 0}, "on_each_pair's_order": {"agree": 2, "disagree": 0, "too_close_to_tell": 1}, "mean_difference": 0.667, "mean_absolute_difference_as_percent_of_the_mean_size": 0.3, "mean_absolute_difference_in_changes_between_members_as_percent_of_their_mean_size": 5.6}}}]}